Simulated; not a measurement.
{"formula": "Mg3Si2", "space_group": "P4_32_12", "property": "optical response and colour of a metal", "method": {"name": "r²SCAN", "program": "dft", "known_error": "In our tests on 21 metals, its reflectance near 633 nm missed the measured one by 4 percentage points in the median, but by 19 to 28 in copper, TiN and AuAl₂, and in an earlier test by 38 in VN."}, "notes": ["The spectrum is that of independent particles, without local fields or spin–orbit coupling. The free electrons' damping isn't calculated, but taken as 0.1 eV. The transitions between bands are smeared by 0.1 eV, and their lifetimes, which would smooth peaks and dips, are left out.", "A reflectance is a flat surface's at normal incidence, and the colour is that of its mirror reflection in daylight. They and ε are means over polarisations. The film is free-standing and has that mean ε, and the sunlight is AM1.5G. The sphere is far smaller than the wavelength, and a value for a range is a mean over photon energy. The dip is the lowest clear local minimum from 390 to 750 nm, and its place is only rough.", "The lowest plasmon is taken as the first energy at which ε₁ rises through zero with an ε₂ under 2, or under 5 if that zero is sharp. The strongest peak of energy loss can lie far higher. Over 8 eV ε₁ often grazes zero, so the plasmon can be many eV wide, and another zero could have counted. Its energy hasn't been tested against measurement."], "structure": {"cell": {"a": 5.248, "c": 13.605}, "sites": [["Mg", "4a", 0.1299, 0.1299, 0], ["Mg", "8b", 0.0938, 0.3779, 0.3845], ["Si", "8b", 0.0995, 0.1683, 0.8003]], "relaxed_in": "r²SCAN", "starting_structure": "a guess, made by putting other elements into a known structure and scaling its cell"}, "values": {"unscreened_plasma_energy_of_free_electrons_eV": 3.01, "least_unscreened_plasma_energy_over_polarisations_eV": 2.82, "polarisation_of_plasmon_and_onset": "none, as they are those of the mean ε", "lowest_plasmon_eV": 14.68, "interband_onset_eV": null, "reflectance_percent": {"450 nm": 65, "550 nm": 64, "633 nm": 61, "650 nm": 61}, "permittivity_at_633_nm": {"ε1": 0.07, "ε2": 33}, "dip_in_reflectance": {"wavelength_nm": 630, "reflectance_percent": 61}, "interband_ε2": {"0.5 eV": 33, "0.75 eV": 50, "1 eV": 55, "1.25 eV": 53, "1.5 eV": 39, "2 eV": 33, "3 eV": 21, "5 eV": 4.8}, "colour_CIELAB": {"L*": 84, "a*": -1, "b*": -1, "C*": 2}, "sunlight_absorbed_by_an_opaque_piece_percent": 36, "daylight_through_a_10_nm_film_percent": 13, "width_of_hyperbolic_range_eV": 0.0, "absorption_of_a_small_sphere_in_water_um2_per_um3": {"400 to 700 nm": 9.5, "700 to 1350 nm": 3.2}, "mean_interband_ε2_from_800_to_2500_nm": 48}, "ground_state": {"method": "r²SCAN", "program": "dft", "energy_above_hull_meV_per_atom": 175, "magnetic_order": "none"}, "notes_on_the_results": {"notes": ["The free electrons' plasma energy is 3.01 eV (3.1 across c and 2.8 along c). The mean ε₁ first rises through zero at 0.42 eV, but with an ε₂ of 48 that is too damped to count as a plasmon. The lowest zero that is sharp, or has little loss, is the plasmon at 14.68 eV.", "Up to 8 eV, the mean ε₂ of the transitions between bands has a local peak of 59 at 0.9 eV. It is already over 1 at 0.3 eV, the lowest energy that is looked at, so no onset is given. A clear window, in which it stays under 1 just above the plasmon, is looked for only where the plasmon lies under 5 eV.", "At 633 nm, by axis, ε is 0.20 + 34i across c and −0.19 + 30i along c.", "The absorption of a small sphere of it in water has no strong, clear peak between 0.5 and 5 eV, but rises to 68 μm² per μm³ by 5 eV. The sphere's plasmon needs ε₁ near −3.5 and a small ε₂.", "From 1.99 eV to 2.12 eV, ε₁ is negative for one polarisation and positive for another, and that is the widest of several such stretches. But to count as hyperbolic it has to be larger in size than ε₂ in both, and no such range is 0.05 eV wide. Within that stretch it comes nearest at 2.04 eV, where ε is −1.2 + 34i across c and 0.16 + 30i along c.", "The remaining notes are on the crystal's structure and ground state.", "Another structure of this formula, one from the Materials Project in space group C2/c, lies 27 meV per atom below the crystal."]}, "run_times": {"this_property": ["r²SCAN single point with independent-particle optics (20 atoms, 196 k-points, 109 empty bands): 35 min on 4 vCPUs (AMD EPYC)."]}}